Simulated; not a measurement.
{"formula": "Li3NiCoMnO6", "space_group": "C2", "property": "the optical frequencies, with the atoms that move in each", "method": {"name": "lattice dynamics at Γ, starting from the crystal as relaxed in BLYP", "program": "our DFT code", "run_in": "BLYP", "as_run": ["Our DFT code calculated the vibrations at Γ by perturbation theory in BLYP, for the relaxed crystal, in its magnetic order."], "in_general": "The harmonic frequencies at the zone centre of the primitive cell are calculated in the ground state's own method and magnetic order, for a metal or an insulator. They leave out the longitudinal shift, anharmonicity and the rest of the zone, so they can't show that a crystal is stable. Against 15 or more crystals' measurements, r²SCAN's and HSE06's highest frequency was typically 2 or 3% off, more if soft. Our DFT code gives the force constants, or VASP the forces on displaced atoms, from which our own scripts take them. The scripts impose the crystal's symmetry and the acoustic sum rule, and find the modes.", "caveats": ["The real crystal has Ni, Co and Mn mixed on one site. This is an ordered model of it."]}, "notes": ["Our DFT code calculated the vibrations at Γ by perturbation theory in BLYP, for the relaxed crystal, in its magnetic order."], "structure": {"cell": {"a": 5.056, "b": 8.755, "c": 5.09, "beta": 109.44}, "sites": [["Li", "2a", 0, 0, 0], ["Li", "2a", 0, 0.3343, 0], ["Li", "2a", 0, 0.6734, 0], ["Ni", "2b", 0, 0.1676, 0.5], ["Co", "2b", 0, 0.8345, 0.5], ["Mn", "2b", 0, 0.5012, 0.5], ["O", "4c", 0.2227, 0.6662, 0.7248], ["O", "4c", 0.2479, 0.4925, 0.2794], ["O", "4c", 0.2478, 0.3446, 0.722]], "relaxed_in": "BLYP", "starting_structure": "a calculated one from the Materials Project"}, "values": {"lowest_optical_vibration_at_Γ_in_cm⁻¹": 145, "highest_vibration_at_Γ_without_the_longitudinal_shift_in_cm⁻¹": 558}, "notes_on_the_results": {"notes": ["Optical vibrations at Γ in cm⁻¹, each with the element that has the largest share of its kinetic energy: 145 (84% Li), 168 (92% Li), 169 (57% Ni), 224 (44% Li), 248 (58% Ni), 262 (67% Ni), 268 (55% Li), 281 (45% Li), 294 (57% Li), 300 (61% Li), 303 (77% Li), 325 (55% O), 328 (52% Li), 346 (73% O), 348 (86% O), 361 (67% Li), 362 (62% O), 371 (55% Li), 397 (80% O), 399 (79% O), 404 (89% O), 421 (90% O), 425 (86% O), 446 (74% O), 451 (68% O), 457 (99% O), 460 (98% O), 476 (98% O), 491 (78% O), 492 (81% O), 510 (39% O), 516 (98% O), 558 (100% O). In a polar crystal these are the transverse frequencies.", "Each element's frequency in cm⁻¹, if one of its atoms moved in every primitive cell, all in step, with the other atoms held, as a root mean square over sites and directions: Li 298, Ni 230, Co 325, Mn 314 and O 420. The root mean square of all the frequencies at Γ, with the three acoustic ones as zero, is 363 cm⁻¹."]}, "run_times": {"this_calculation": ["Our DFT code, BLYP DFPT Γ-point phonons with their ground state (24 atoms, 108 k-points, spin-polarised): 20 min on 16 vCPUs (AMD EPYC)."]}}